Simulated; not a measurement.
{"formula": "MoO2F2", "space_group": "Cmcm", "property": "electronic permittivity and Born charges", "method": {"name": "HSE06 perturbation theory, with the ions held, on the structure from r²SCAN+rVV10", "program": "dft", "known_error": "In our tests of HSE06 on 19 crystals without moments, the electronic permittivity was typically 2% from the measured one, and at worst 35% too low."}, "notes": ["The indices and the reflectance, at normal incidence, hold well below the gap and above the vibrations, and the polarisability is by Clausius and Mossotti's relation. A single permittivity is a mean over directions, and the single index and the reflectance follow from the mean electronic permittivity. The principal indices are listed lowest first, and the birefringence is their spread.", "Tensors have x along a and y in the plane of a and b, and a Born tensor is that of the atom at its site's listed position, with a row for each direction of the field.", "The structure's stability wasn't tested in HSE06.", "The remaining notes are on the crystal's structure and ground state.", "In a wide-gap oxide of Ti, V, Nb, Ta, Mo or W, the gap in r²SCAN+rVV10 is typically 0 to 15% below the measured edge of absorption, by our tests."], "structure": {"cell": {"a": 5.517, "b": 5.593, "c": 8.182}, "sites": [["Mo", "4c", 0, 0.1663, 0.25], ["O", "8g", 0.2439, 0.9768, 0.25], ["F", "8f", 0, 0.2543, 0.0318]], "relaxed_in": "r²SCAN+rVV10", "starting_structure": "a calculated one from the Alexandria database"}, "values": {"electronic_permittivity": 3.39, "refractive_index": 1.84, "principal_refractive_indices": [1.67, 1.831, 2.005], "birefringence": 0.335, "reflectance_below_the_gap": 0.088, "electronic_polarisability_Å3_per_formula_unit": 6.68, "electronic_permittivity_tensor": [[4.02, 0, 0], [0, 3.35, 0], [0, 0, 2.79]], "born_charges_e": [{"site": "Mo", "mean": 5.88, "tensor": [[7.34, 0, 0], [0, 5.52, 0], [0, 0, 4.78]]}, {"site": "O", "mean": -1.91, "tensor": [[-3.1, 2.0, 0], [1.53, -2.03, 0], [0, 0, -0.59]]}, {"site": "F", "mean": -1.04, "tensor": [[-0.57, 0, 0], [0, -0.73, 0.39], [0, 0.31, -1.8]]}]}, "ground_state": {"method": "r²SCAN+rVV10", "program": "dft", "energy_above_hull_meV_per_atom": 0, "magnetic_order": "none"}, "notes_on_the_results": {"notes": ["Light that passes straight through the layers has indices of 1.831 and 2.005, which differ by 0.173."]}, "run_times": {"this_property": ["HSE06 single point (10 atoms, 18 k-points): 8 s on 16 vCPUs (AMD EPYC).", "HSE06 DFPT permittivity and Born charges with their ground state (10 atoms, 18 k-points, further k-points of its own for the field's response): 27 s on 16 vCPUs (AMD EPYC).", "Together these used 9.3 vCPU-minutes."]}}